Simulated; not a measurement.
{"material": "amorphous SiO₂/largely crystalline HfO₂ with an oxide layer of 75% Ge and 25% B", "family": "dipole layers between amorphous silica and largely crystalline hafnia", "design": {"dopant": "Ge", "codopant": "B", "share": 25}, "added_cations_1e14_per_cm2": {"B": 1.81, "Ge": 5.44}, "method": "Learned potentials made this structure. NEP89 quenched the two films, and PET-MAD relaxed them, and then, with every mass set to 25 u, melted the middle of the stack at 5000 K, held it at 3200 K for 4.5 ps, cooled it to 1400 K in 9 ps and then to 100 K, and relaxed it. r²SCAN at 500 eV (PAW, Γ point, dipole correction) then relaxed it for up to 12 steps, towards 0.12 eV/Å. Atoms tagged 0 stayed where the potentials put them, and those tagged 2 moved as one body. The undoped stacks' and crystalline oxides' values were calculated beforehand in the DFT code, with the same PAW files. A threshold shift is the vacuum step of a blank, which is the same stack with a layer of HfO₂, less this stack's.", "check_against_measurements": "This method missed its check: for six elements, differences between mean shifts were 0.32 V off, where 0.25 was allowed and predicting no change gives 0.44. That supports a large change's direction, and not its size. The other quantities are unchecked. No measured shift was compared for B. No measured shift was compared for Ge.", "limits": "There is no silicon channel, gate metal or fixed charge, and the layer was put at the interface by hand. The potentials have no explicit long-range electrostatics. PET-MAD's energies favour large dipoles more than r²SCAN's do, so it probably exaggerates differences between layers. The slab's free faces can set its gap. The melt's height is fixed by an assumed volume for each oxide, which the added thickness mostly repeats.", "note": "This is one small glass. Its step scatters from glass to glass by 0.6 to 1.2 V, depending on the layer, so only the mean of many is a prediction. A state's shares are as the DFT code divides it among the atoms, and another division would give other shares.", "zero_of_the_shifts": "The blank only adds HfO₂ to HfO₂, which should shift nothing, yet its vacuum step lies 0.26 ± 0.05 V from that of the stack with no layer, for an unknown cause. So the zero of these shifts is unsure by about that much, and those from the blank were mostly more negative than the measured ones. This layer's mean shift is negative from the blank and positive from the stack with no layer, so the calculation doesn't show which way it moves a threshold.", "threshold_shift_of_all_cells_V": {"mean": -0.161, "standard_error": 0.087, "cells": 124, "mean_from_the_stack_with_no_layer": 0.099}, "r2SCAN": {"vacuum_step_hafnia_less_silica_eV": -1.481, "slab_gap_eV": 4.383, "highest_filled_state_shares": {"O": 0.95, "Si": 0.0, "Hf": 0.05, "Ge": 0.0, "B": 0.0}, "lowest_empty_state_shares": {"O": 0.44, "Si": 0.02, "Hf": 0.41, "Ge": 0.13, "B": 0.0}, "threshold_shift_V": 0.142, "largest_force_left_eV_per_angstrom": 0.314, "dopants": {"B": {"effective_coordination_number": 2.98, "oxygen_bond_angstrom": 1.364, "share_of_its_oxygens_on_Si": 0.33, "share_of_its_oxygens_on_Hf": 0.33}, "Ge": {"effective_coordination_number": 3.97, "oxygen_bond_angstrom": 1.752, "share_of_its_oxygens_on_Si": 0.26, "share_of_its_oxygens_on_Hf": 0.61}}, "Si_O_Si_bridges": 43, "oxygens_on_one_Si": 10, "O_O_bonds": 0}, "structure_from_the_learned_potentials": {"cell_angstrom": [10.5, 10.5, 29.0], "elements": "O Si O O O O Si O O O Si O O O Si O O Si O Si O Si O O O Si O Si Si O Si Si O O O O Si O O O O O Si O O O O O Si Si Si Si O O O O O O O O Si O O Si Si Si O O Si O Si O Hf O O O Hf Hf Hf O O O Hf Hf O O O Hf Hf O O Hf O O O O Hf O O Hf Hf Hf O O O O O O Hf O Hf O O O O O Hf O Hf Hf O Hf O Hf O O O O O O Hf O Hf O O O O O Hf Hf O O O O O O Ge O B B O Ge O O O O Ge O Ge O O O Ge O Ge O O", "tags": "10101111011001011011101010001011110111000010000100101010010000010110110022222221112212211212111112211222112221112121212121212121221122121211121111111111111111111111111", "positions_angstrom": [[6.412, 1.136, 13.944], [9.276, 6.598, 8.745], [1.178, 9.556, 9.8], [2.996, 5.014, 5.028], [8.365, 2.7, 10.678], [6.8, 8.636, 11.354], [8.858, 6.235, 11.848], [9.111, 9.962, 10.443], [1.563, 6.036, 6.759], [4.795, 7.18, 12.462], [0.158, 10.406, 10.702], [9.256, 2.443, 7.313], [2.486, 1.594, 8.753], [8.49, 9.924, 12.928], [8.118, 1.306, 7.202], [6.866, 0.644, 11.13], [2.467, 5.826, 12.205], [5.619, 5.34, 8.299], [3.114, 10.444, 11.381], [2.76, 9.399, 10.173], [9.3, 4.714, 12.218], [3.418, 9.474, 7.282], [4.239, 3.989, 11.947], [8.483, 7.932, 8.227], [7.199, 2.879, 15.78], [4.455, 5.193, 5.731], [5.246, 6.572, 5.369], [1.819, 4.564, 6.096], [7.692, 1.837, 14.595], [4.248, 5.209, 7.389], [2.648, 4.206, 12.029], [1.409, 2.532, 9.6], [8.588, 0.873, 15.633], [8.798, 6.303, 10.239], [0.328, 7.123, 8.692], [3.926, 0.524, 18.198], [7.803, 9.9, 11.45], [2.043, 3.557, 10.677], [0.644, 3.569, 8.6], [4.739, 2.2, 7.445], [10.146, 8.079, 6.318], [4.772, 8.794, 6.706], [6.333, 7.648, 12.566], [6.522, 4.073, 7.78], [7.016, 1.912, 6.168], [3.622, 9.763, 8.885], [6.17, 6.789, 7.827], [5.719, 2.696, 10.135], [5.922, 2.996, 6.689], [5.887, 7.631, 6.454], [7.087, 1.847, 10.09], [8.675, 8.676, 6.801], [3.056, 7.872, 10.629], [8.685, 10.321, 6.85], [0.433, 1.478, 10.397], [0.257, 4.085, 5.992], [2.465, 3.141, 6.617], [7.378, 6.427, 12.45], [2.119, 8.528, 7.135], [7.323, 1.287, 8.616], [10.026, 3.853, 7.446], [3.101, 0.407, 6.549], [5.366, 3.873, 5.429], [3.188, 7.288, 12.141], [0.922, 7.451, 7.198], [8.265, 3.469, 12.119], [6.737, 4.013, 12.116], [9.201, 5.213, 7.846], [5.535, 4.029, 11.027], [5.474, 5.25, 9.917], [3.167, 1.871, 7.297], [7.318, 8.254, 5.964], [9.632, 2.388, 22.442], [8.277, 9.391, 23.903], [3.026, 5.887, 23.913], [8.277, 5.887, 23.904], [9.645, 5.886, 22.436], [6.975, 4.135, 23.542], [9.645, 9.389, 22.434], [9.482, 5.945, 20.26], [4.296, 9.449, 20.274], [9.582, 9.496, 20.205], [1.73, 7.637, 23.542], [6.982, 7.638, 23.534], [4.348, 2.434, 15.342], [8.218, 0.651, 21.952], [5.827, 2.39, 23.97], [4.674, 3.938, 16.606], [8.379, 7.604, 19.68], [2.969, 4.13, 21.961], [0.517, 9.941, 12.276], [1.722, 0.639, 23.55], [0.465, 5.482, 16.513], [3.89, 2.364, 20.368], [7.943, 4.024, 18.555], [5.134, 7.67, 15.399], [8.99, 9.484, 16.485], [0.574, 2.388, 23.972], [5.498, 4.135, 22.158], [2.945, 0.61, 19.854], [3.25, 4.113, 19.685], [4.392, 5.888, 22.44], [0.249, 4.135, 22.159], [5.837, 5.893, 23.962], [9.099, 0.395, 18.144], [9.276, 2.237, 20.33], [2.981, 7.64, 21.958], [5.496, 0.642, 22.158], [4.38, 2.389, 22.449], [2.052, 3.426, 13.294], [8.168, 2.217, 17.385], [1.137, 1.165, 19.189], [5.838, 9.386, 23.964], [6.774, 1.371, 18.631], [5.507, 7.639, 22.146], [10.043, 8.742, 14.949], [6.975, 0.64, 23.541], [5.665, 0.037, 16.337], [4.392, 9.389, 22.442], [0.773, 7.326, 17.086], [3.018, 2.39, 23.93], [3.147, 7.744, 19.79], [8.219, 4.129, 21.954], [9.77, 4.024, 19.611], [0.585, 5.891, 23.966], [1.806, 6.877, 18.645], [3.026, 9.391, 23.914], [1.227, 4.174, 19.302], [0.248, 0.642, 22.159], [2.967, 0.651, 21.963], [5.419, 9.834, 18.14], [9.976, 3.021, 17.722], [1.724, 4.135, 23.549], [8.269, 2.39, 23.921], [6.79, 6.516, 19.356], [0.259, 7.638, 22.149], [4.348, 8.0, 18.016], [8.232, 7.64, 21.948], [8.02, 0.507, 19.913], [1.177, 3.742, 16.98], [0.467, 9.467, 17.335], [0.584, 9.385, 23.965], [3.934, 5.925, 20.304], [9.246, 7.772, 17.884], [3.029, 3.411, 17.723], [3.557, 5.513, 16.241], [6.573, 5.125, 18.389], [6.758, 8.343, 13.971], [1.76, 2.369, 14.128], [6.376, 8.189, 15.27], [4.107, 10.182, 14.083], [4.997, 0.872, 14.96], [7.228, 8.538, 16.289], [6.23, 5.275, 16.702], [7.047, 9.295, 19.435], [1.278, 2.677, 15.361], [2.682, 10.161, 13.067], [2.328, 7.927, 16.031], [0.362, 10.122, 18.966], [1.854, 1.054, 13.749], [2.444, 8.368, 13.133], [5.148, 4.116, 18.68], [9.899, 8.916, 13.226], [9.874, 7.352, 12.447], [3.843, 7.231, 16.428], [1.755, 9.302, 19.817], [8.553, 2.523, 13.411]]}, "structure_after_r2SCAN": {"cell_angstrom": [10.5, 10.5, 29.0], "elements": "O Si O O O O Si O O O Si O O O Si O O Si O Si O Si O O O Si O Si Si O Si Si O O O O Si O O O O O Si O O O O O Si Si Si Si O O O O O O O O Si O O Si Si Si O O Si O Si O Hf O O O Hf Hf Hf O O O Hf Hf O O O Hf Hf O O Hf O O O O Hf O O Hf Hf Hf O O O O O O Hf O Hf O O O O O Hf O Hf Hf O Hf O Hf O O O O O O Hf O Hf O O O O O Hf Hf O O O O O O Ge O B B O Ge O O O O Ge O Ge O O O Ge O Ge O O", "tags": "10101111011001011011101010001011110111000010000100101010010000010110110022222221112212211212111112211222112221112121212121212121221122121211121111111111111111111111111", "positions_angstrom": [[6.434, 1.42, 13.696], [9.276, 6.598, 8.745], [1.208, 9.552, 9.879], [2.996, 5.014, 5.028], [8.39, 2.763, 10.525], [6.779, 8.649, 11.439], [8.931, 6.275, 11.837], [9.14, 9.954, 10.494], [1.563, 6.036, 6.759], [4.867, 7.098, 12.501], [0.185, 10.413, 10.771], [9.256, 2.443, 7.313], [2.486, 1.594, 8.753], [8.442, 9.879, 12.967], [8.118, 1.306, 7.202], [6.916, 0.664, 11.12], [2.521, 5.85, 12.219], [5.619, 5.34, 8.299], [3.166, 10.489, 11.399], [2.801, 9.424, 10.208], [9.41, 4.75, 12.112], [3.418, 9.474, 7.282], [4.293, 4.012, 11.979], [8.483, 7.932, 8.227], [7.367, 3.098, 15.443], [4.455, 5.193, 5.731], [5.246, 6.572, 5.369], [1.819, 4.564, 6.096], [7.803, 1.963, 14.36], [4.248, 5.209, 7.389], [2.692, 4.226, 12.014], [1.429, 2.545, 9.609], [8.485, 0.869, 15.387], [8.763, 6.36, 10.237], [0.328, 7.123, 8.692], [3.56, 0.402, 17.888], [7.808, 9.899, 11.468], [2.115, 3.597, 10.633], [0.644, 3.569, 8.6], [4.739, 2.2, 7.445], [10.146, 8.079, 6.318], [4.772, 8.794, 6.706], [6.382, 7.623, 12.647], [6.522, 4.073, 7.78], [7.016, 1.912, 6.168], [3.622, 9.763, 8.885], [6.17, 6.789, 7.827], [5.719, 2.696, 10.158], [5.922, 2.996, 6.689], [5.887, 7.631, 6.454], [7.094, 1.864, 10.072], [8.675, 8.676, 6.801], [3.14, 7.908, 10.678], [8.685, 10.321, 6.85], [0.479, 1.487, 10.447], [0.257, 4.085, 5.992], [2.465, 3.141, 6.617], [7.502, 6.476, 12.549], [2.119, 8.528, 7.135], [7.323, 1.287, 8.616], [10.026, 3.853, 7.446], [3.101, 0.407, 6.549], [5.366, 3.873, 5.429], [3.271, 7.303, 12.179], [0.922, 7.451, 7.198], [8.37, 3.519, 11.968], [6.841, 4.074, 12.042], [9.201, 5.213, 7.846], [5.571, 4.046, 11.03], [5.477, 5.256, 9.914], [3.167, 1.871, 7.297], [7.318, 8.254, 5.964], [9.22, 2.396, 22.274], [7.865, 9.4, 23.734], [2.615, 5.896, 23.744], [7.865, 5.896, 23.736], [9.233, 5.895, 22.267], [6.564, 4.144, 23.373], [9.233, 9.398, 22.265], [9.052, 5.944, 20.075], [3.942, 9.487, 20.135], [9.217, 9.505, 20.023], [1.318, 7.646, 23.374], [6.57, 7.647, 23.365], [4.233, 2.79, 15.02], [7.807, 0.66, 21.784], [5.415, 2.398, 23.802], [4.152, 4.248, 16.343], [7.978, 7.603, 19.487], [2.557, 4.139, 21.793], [0.505, 9.952, 12.348], [1.31, 0.648, 23.381], [0.094, 5.487, 16.351], [3.479, 2.409, 20.145], [7.397, 3.963, 18.451], [4.666, 8.142, 15.236], [8.644, 9.591, 16.374], [0.163, 2.396, 23.803], [5.086, 4.144, 21.989], [2.691, 0.616, 19.622], [2.776, 4.152, 19.483], [3.981, 5.897, 22.271], [-0.163, 4.144, 21.991], [5.425, 5.902, 23.794], [8.474, 0.468, 17.912], [8.894, 2.218, 20.182], [2.569, 7.649, 21.79], [5.085, 0.65, 21.989], [3.968, 2.398, 22.28], [2.042, 3.399, 13.218], [7.556, 2.212, 17.187], [0.82, 1.164, 19.033], [5.426, 9.395, 23.795], [6.208, 1.375, 18.743], [5.096, 7.648, 21.977], [9.794, 8.626, 14.974], [6.564, 0.649, 23.372], [5.818, 0.919, 16.366], [3.98, 9.398, 22.273], [0.342, 7.362, 16.863], [2.606, 2.399, 23.762], [2.841, 7.769, 19.582], [7.808, 4.138, 21.785], [9.281, 3.998, 19.428], [0.174, 5.9, 23.798], [1.449, 6.988, 18.416], [2.614, 9.4, 23.745], [0.745, 4.156, 19.105], [-0.163, 0.651, 21.99], [2.556, 0.66, 21.794], [5.281, 10.036, 17.866], [9.425, 3.0, 17.564], [1.312, 4.144, 23.38], [7.857, 2.398, 23.753], [6.379, 6.537, 19.182], [-0.153, 7.647, 21.981], [4.032, 8.101, 17.851], [7.82, 7.649, 21.78], [7.616, 0.533, 19.778], [0.641, 3.698, 16.82], [0.003, 9.522, 17.316], [0.173, 9.394, 23.796], [3.502, 5.927, 20.137], [8.804, 7.756, 17.659], [2.552, 3.61, 17.452], [3.201, 5.859, 15.858], [6.126, 5.154, 18.214], [6.687, 8.25, 14.131], [1.65, 2.371, 14.048], [5.976, 8.405, 15.269], [4.248, 10.448, 14.087], [5.076, 1.303, 14.784], [6.605, 8.937, 16.39], [5.865, 5.33, 16.509], [6.67, 9.294, 19.298], [0.965, 2.708, 15.178], [2.811, 10.235, 13.105], [1.87, 8.193, 15.909], [0.086, 10.092, 18.956], [1.864, 1.041, 13.792], [2.623, 8.443, 13.182], [4.632, 4.248, 18.429], [9.879, 8.91, 13.251], [9.972, 7.377, 12.413], [3.414, 7.543, 16.253], [1.453, 9.318, 19.755], [8.746, 2.49, 13.164]]}, "run_times": ["melt and quench of 2 cells with the learned potential PET-MAD, 64 runs (167 atoms): 2,628 to 5,734 s each on 4 vCPUs (AMD EPYC, Intel Xeon).", "r²SCAN relaxation, 127 runs (167 atoms): 89 to 947 s each on 16 vCPUs (AMD EPYC, Intel Xeon).", "HSE06 single point, 4 runs (167 atoms): 550 to 1,149 s each on 16 vCPUs (AMD EPYC, Intel Xeon)."]}